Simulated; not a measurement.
{"fragment": "SiH4", "formula": "SiH4", "covered_by": "Si*, 12 in the cell, or 10.7 a nm²", "face": "Mo(110)", "about": "Part of a network of reactions for the thermal atomic layer deposition of Mo on itself. The slab was cut from the crystal at rev-vdW-DF2's lattice (a = 3.149 Å), and is 6.7 Å thick, with its lowest 50% of atoms held. In rev-vdW-DF2's tests of this slab with Cl, CO and an adatom, a finer k-mesh than the energies' moved an energy of adsorption by up to 0.03 eV (1.5%), a wider cell (where the site was the same) by 0.02 eV (0.8%), and more held layers by 0.02 eV (0.9%), where the percentages are of those energies' mean size. ", "method": "Plane-wave PAW DFT in our DFT code. rev-vdW-DF2 made the structures and vibrations, from starts that learned potentials proposed, and r²SCAN+rVV10, optB88-vdW and RPBE are single points on those structures. optB88-vdW is close kin to rev-vdW-DF2, so their agreement shows little. RPBE has no dispersion, so it binds large fragments too weakly, to the slab and to each other. A star marks what is adsorbed. Energies are electronic, with no zero-point energy unless they say so. PET-MAD ran with D3 dispersion. The slab is Mo64, with its lowest 32 atoms held, in a cell of 1.12 nm² by 27.5 Å, with a dipole correction. Its k-mesh is 2×2 shifted for structures and 3×3 for energies, which are extrapolated from a Gaussian smearing of 0.2 eV. Each energy had a search for lower electronic states. rev-vdW-DF2's also tested for a magnet, and the other methods have spin only where it found one. In a bond or a structure the slab's atoms are marked (s) and the layer's (l), and z is from the slab's highest atom under the layer alone. Atoms count as bonded within 1.22 times the sum of their covalent radii plus 0.1 Å, and hollows of different stacking aren't told apart. Wavenumbers are with the slab held still, so by the reduced mass the stretch of a bond to one of its atoms is too low, by up to about half where that atom is much the lighter. The layer is held still too, so the stretch of a heavy atom's bond to one of its light atoms can be several times too low. The layer serves as the surface. Its atoms stay near their places in the lowest arrangement found in which all touch the slab, and none of the slab's moves by over about 1.8 Å. Each energy is taken against that layer alone. Whatever the equation names is added to the whole layer. Whether such a layer would form, or last at a process's temperature, isn't tested here.", "the_layer_alone_in_rev-vdW-DF2": {"copies_by_their_bonds": {"Si to 4 Mo": 8, "Si to 3 Mo": 4}, "contacts_of_bonding_length_between_copies": {"Si–Si": 12}}, "known_errors": ["Against 9 binding energies of H, O and small molecules on Ru, Rh and Ir, derived from measurements, the mean absolute error was 0.33 eV (29% of the mean size) in rev-vdW-DF2, 0.49 (43%) in r²SCAN+rVV10, 0.33 (29%) in optB88-vdW and 0.29 (25%) in RPBE. In rev-vdW-DF2, all of them were too strong. RPBE's error is mostly that of NH₃ and two alkanes, which it binds too weakly or not at all. In rev-vdW-DF2, 7 differences between them of over 0.2 eV (0.61 on average) were 25% off, and 100% had the right sign. So rev-vdW-DF2 missed our pass mark (0.2 eV and 25%, with differences under 50% off and 85% right in sign). Trends between faces are barely tested. No measured case had a halogen, a precursor or a large ligand, or was on Mo or a compound.", "That check is of clean faces. Among spectators only two values were checked, water's binding among O on Ru and CO's barrier to burning among O on Rh (with 0.44 of a layer, against the measured 0.5), and the mean absolute error was 0.18 eV (20% of the mean size) in rev-vdW-DF2, 0.33 (37%) in r²SCAN+rVV10, 0.18 (21%) in optB88-vdW and 0.27 (30%) in RPBE. These are too few for a pass.", "A lower arrangement may exist. A fragment that is no step's reactant has seldom had such a start.", "Of 161 random states and tops on covered faces, a search twice as long from another seed found one lower by over 0.1 eV for 29 (18%), by 1.12 eV at most, and only a higher one for 25. It found one for 1 of the 2 that had none.", "In 14 random cases with no spin in the narrower cells, VASP's r²SCAN+rVV10 gave the saddles' heights over their two ends within 0.008 eV of this program's on average (1.0% of their mean size), and 0.04 eV at worst."], "search": "The learned potential PET-MAD relaxed 32 starts, and then 16 changes to the lowest. The starts brought the free molecule down onto the layer, so a lower form may lie behind a barrier. Another learned potential relaxed the lowest again, with more starts. DFT relaxed 5 of the proposed structures.", "reaction": "SiH4(g) → SiH4*", "its_energy_eV": {"covered": {"rev-vdW-DF2": -0.25, "r²SCAN+rVV10": -0.26, "optB88-vdW": -0.3, "RPBE": 0.15, "range": "0.45 eV, 187% of their mean size (0.05 eV without RPBE)", "signs": "differ, but only by RPBE's"}, "clean": {"rev-vdW-DF2": -2.45, "r²SCAN+rVV10": -2.78, "optB88-vdW": -2.26, "RPBE": -1.83}}, "rise_from_the_clean_face_eV": {"rev-vdW-DF2": 2.2, "r²SCAN+rVV10": 2.53, "optB88-vdW": 1.96, "RPBE": 1.98, "range": "0.57 eV, 26% of their mean size (0.57 eV without RPBE)", "signs": "agree"}, "in_rev-vdW-DF2": {"bonded": "no bond to the slab", "bonded_on_the_clean_face": "Si to 3 Mo; H to 1 Mo (×3)", "bonds_to_the_slab_Å": "none, and the nearest contact is 3.07 Å", "own_bonds_Å": {"Si1–H2": 1.49, "Si1–H3": 1.49, "Si1–H4": 1.49, "Si1–H5": 1.49}, "bader_charge_e": -0.03, "bader_charges_e": {"Si1": 2.61, "H2": -0.66, "H3": -0.67, "H4": -0.66, "H5": -0.66}, "work_function_eV": {"the_layer_alone": 5.19, "with_it": 5.16}, "wavenumbers_cm-1": "36 43 65 72 146 164 871 873 881 934 937 2145 2164 2173 2173", "structure_Å": "Si1 0.00 0.00 4.98; H2 0.08 -1.32 5.67; H3 0.08 -0.22 3.50; H4 1.13 0.87 5.40; H5 -1.29 0.66 5.30"}, "notes": ["SiH4* is bound differently on the clean face (Si to 3 Mo; H to 1 Mo (×3)), so the two faces' values are of unlike states."], "doubts": ["Some of these results are doubtful; see the notes after them."], "notes_on_the_results": {"doubts": ["In rev-vdW-DF2 1 of 2 starts of SiH4* on the clean face didn't stay as they were. The lowest of those became SiH3* + H*, 0.32 eV below the given state, which may be short-lived.", "On PET-MAD 29 of 32 starts of SiH4* on the clean face broke up, so it may split as it lands. Its state is only the lowest that stayed whole."]}, "run_times": ["a search for a fragment's layers with the learned potential PET-MAD (89 atoms): 1,412 s on 16 vCPUs (AMD EPYC).", "anneals by molecular dynamics, and relaxations with a learned potential, and not DFT (76 atoms): 113 s on one shared H100.", "relaxations with a learned potential, and not DFT, 2 runs (76 to 81 atoms): 1 to 17 s each on one shared H100.", "rev-vdW-DF2 relaxation of a slab in our DFT code, 9 runs (76 to 81 atoms): 47 to 214 s each on 16 vCPUs (AMD EPYC).", "rev-vdW-DF2 single point on a slab in our DFT code, with a search for lower electronic states, 4 runs (76 to 81 atoms): 39 to 310 s each on 16 vCPUs (AMD EPYC).", "a search for a fragment's poses with the learned potential PET-MAD (81 atoms): 135 s on 16 vCPUs (AMD EPYC).", "r²SCAN+rVV10 single point on a slab in our DFT code, with a search for lower electronic states, 2 runs (76 to 81 atoms): 147 to 149 s each on 16 vCPUs (AMD EPYC).", "optB88-vdW single point on a slab in our DFT code, with a search for lower electronic states, 2 runs (76 to 81 atoms): 47 to 72 s each on 16 vCPUs (AMD EPYC).", "RPBE single point on a slab in our DFT code, with a search for lower electronic states, 2 runs (76 to 81 atoms): 33 to 57 s each on 16 vCPUs (AMD EPYC).", "rev-vdW-DF2 force constants of an adsorbate by finite differences in our DFT code (81 atoms): 440 s on 16 vCPUs (AMD EPYC)."]}